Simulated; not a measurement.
{"formula": "Cu3Al", "space_group": "Pm-3m", "property": "dilute substitutional solute", "of": {"solute": "V"}, "method": {"name": "r²SCAN supercell, relaxed in a fixed cell and corrected for its strain", "program": "dft", "known_error": "In pure non-magnetic metals, plain r²SCAN missed 22 measured heats of solution by 0.13 eV on average and up to 0.5, 32 changes of volume by 0.6 Å³ and up to 3.8, with transition metals' the worst, and 18 bindings with a vacancy by 0.07 eV and up to 0.2, and all three heats at saturation were 0.3 to 0.7 eV too high; no compound was checked."}, "notes": ["One atom of V took the place of one of Cu or Al in a supercell of 64 atoms that repeats every 10.3 Å, and the atoms were relaxed in the fixed cell. Each of two unlike sites was calculated.", "No site between the atoms was calculated. Each relaxation kept its starting symmetry, so a lower form with less would have been missed. Zero-point motion and the entropy of vibrations are left out."], "structure": {"cell": {"a": 3.642}, "sites": [["Cu", "3c", 0, 0.5, 0.5], ["Al", "1a", 0, 0, 0]], "relaxed_in": "r²SCAN", "starting_structure": "an ordered model of a disordered alloy, made by putting other elements into a structure from the Materials Project or the Crystallography Open Database and relaxing it with the learned potential PET-OMat"}, "values": {"replaces": "Cu", "heat_of_solution_from_its_element_eV": 0.66, "chemical_potential_of_the_replaced_atom_for_that_heat_from_its_element_eV": -0.06, "heat_of_solution_at_saturation_eV": 0.83, "change_of_volume_Å3_per_solute_atom": 3.5, "solute_moment_μB": 1.4}, "ground_state": {"method": "r²SCAN", "program": "dft", "energy_above_hull_meV_per_atom": 11, "magnetic_order": "none"}, "notes_on_the_results": {"notes": ["Its heat of solution on Cu is 0.66 eV, counted from bcc V (space group Im-3m). That is for the growth of the host that favours the solute most, with a chemical potential, counted from the element at 0 K, of −0.06 eV for Cu, in equilibrium with solid Cu₉Al₄ from the Materials Project. It would be 0.94 eV on Al, in the growth that favours each. At saturation the heat on Cu is 0.83 eV, with chemical potentials, counted from the elements at 0 K, of −0.17 eV for V and −0.06 eV for Cu, in equilibrium with solid V₃Al from our own calculations. That heat depends on how stable solid V₃Al really is, for which only a predicted structure was used. The higher that is, the less dissolves.", "Relaxing moves the nearest atoms: 8 Cu by 0.02 Å outwards on average; 4 Al by 0.05 Å outwards on average. By the cell's stress and the host's bulk modulus, each atom of V would swell the crystal by 3.5 Å³, or 29% of a mean atom's volume. The V has a moment of 1.44 μB. A real solute's may fluctuate or be screened, which this calculation can't show, and its size and heat depend on it. The cell has a net moment of 1.42 μB, along the solute's.", "The remaining notes are on the crystal's structure and ground state.", "The crystal lies 11 meV per atom above another structure of this formula, one from the Materials Project in space group Pmmn."]}, "run_times": {"this_property": ["Choice of a supercell: 3 s on 16 vCPUs (AMD EPYC).", "r²SCAN single point, 3 runs (4 atoms, 3,456 k-points): 7 to 11 s each on 4 vCPUs (AMD EPYC), summing to 27 s.", "r²SCAN single point, 4 runs (64 atoms, spin-polarised): from 32 s (3×3×3 k-mesh) to 3.4 min (6×6×6 k-mesh) on 16 vCPUs (AMD EPYC), summing to 6.8 min.", "r²SCAN relaxation in a fixed cell, 6 runs (64 atoms, 3×3×3 k-mesh): from 18 s (4 steps) to 69 s (spin-polarised, 4 steps) on 16 vCPUs (AMD EPYC), summing to 3.9 min.", "Together these used 2.9 vCPU-hours.", "Its runs, timed or not, include those on the perfect crystal, but not any shared ones behind its elements' energies and its competing phases."]}}